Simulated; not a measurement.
{"formula": "In3Se4", "space_group": "R-3m", "property": "electric field gradients and quadrupole couplings", "method": {"name": "r²SCAN+rVV10", "program": "dft", "known_error": "In our tests on 74 crystals, 83 quadrupole couplings of various elements lay typically 10% from the measured ones, and within 25% four times in five, though small ones can be far off."}, "notes": ["The gradients are for atoms at rest. Vzz is the tensor's principal value of largest size. A coupling is the size of eQVzz/h, for the isotope's tabulated quadrupole moment Q (Stone, IAEA, INDC(NDS)-0833, 2021). A site's number counts its element's sites in the structure's order.", "Spin–orbit coupling is left out, which can move the gradients at and beside In. In our tests it moved some heavy elements' by next to nothing, and Bi's in Bi₂Se₃ by over half."], "caution": "Some of these results are doubtful; see the notes after them.", "structure": {"cell": {"a": 3.997, "c": 38.235}, "sites": [["In", "3a", 0, 0, 0], ["In", "6c", 0, 0, 0.4264], ["Se", "6c", 0, 0, 0.1271], ["Se", "6c", 0, 0, 0.2906]], "relaxed_in": "r²SCAN+rVV10", "starting_structure": "a calculated one from the Materials Cloud three-dimensional crystals database, as copied in the data set Massive Atomic Diversity"}, "values": {"sites": {"In1": {"Vzz_1e21_V_per_m2": 1.69, "asymmetry": 0.0, "Vzz_axis": "along c", "isotope": "115In", "quadrupole_coupling_size_MHz": 31.6, "highest_NQR_line_MHz": 5.27}, "In2": {"Vzz_1e21_V_per_m2": 6.13, "asymmetry": 0.0, "Vzz_axis": "along c", "isotope": "115In", "quadrupole_coupling_size_MHz": 114, "highest_NQR_line_MHz": 19.1}, "Se1": {"Vzz_1e21_V_per_m2": -5.41, "asymmetry": 0.0}, "Se2": {"Vzz_1e21_V_per_m2": -1.48, "asymmetry": 0.0}}}, "ground_state": {"method": "r²SCAN+rVV10", "program": "dft", "energy_above_hull_meV_per_atom": 11, "magnetic_order": "none"}, "notes_on_the_results": {"notes": ["By Löwdin's projections, In1's p orbital along the axis of Vzz holds 0.48 electrons, and the two across it 0.49 each on average; In2's p orbital along the axis of Vzz holds 0.52 electrons, and the two across it 0.53 each on average. These counts move charge from anions to cations, so they compare only between sites with like neighbours, and to about 0.03 electron. So small an imbalance says little about the gradient.", "At Se1 and Se2, a coarser mesh of k-points may change the gradient by up to a quarter, or by 0.04 × 10²¹ V/m² where it is small."]}, "run_times": {"this_property": ["r²SCAN+rVV10 single point with electric field gradients, 2 runs (7 atoms): 7 s (1,024 k-points) and 14 s (2,646 k-points) on 16 vCPUs (AMD EPYC).", "r²SCAN+rVV10 single point (7 atoms, 675 k-points): 29 s on 4 vCPUs (Intel Xeon).", "Together these used 7.5 vCPU-minutes."]}}